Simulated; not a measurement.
{"formula": "Ba2MnTaS6", "space_group": "Fm-3m", "property": "magnetocrystalline anisotropy and orbital moments", "method": {"name": "r²SCAN with spin–orbit coupling, in the projected form, by second variation, summed by tetrahedra", "program": "dft", "known_error": "On 20 ferromagnetic metals in our tests, given their measured structures and orders, it had the measured easy direction for 16 and the anisotropy constant within a factor of two for 10, but another order can reverse its sign. r²SCAN has no unique form for spins that can tilt. On 60 random magnets with small cells, in the DFT code but with smearing, older PAW data and coarser k-meshes, the spin–orbit part in its multicollinear form, which we trust less, differed from the projected form's by a median of 21%, and had the other sign for 6. In the projected form, second variation came within 10% of self-consistent runs for 56 of the 58 of those that had both."}, "notes": ["With so heavy an element, second variation can be a third off a self-consistent result.", "The anisotropy is for 0 K, and includes the dipolar energy. We haven't tested the orbital moments against measurements.", "The remaining notes are on the crystal's structure and ground state.", "Without a U, r²SCAN can turn an insulating sulfide or selenide with moments into a metal, as r²SCAN did GaV₄S₈ in our tests, though most such metals had no gap in HSE06 either.", "r²SCAN can give a metal moments that are too large, or that the real one lacks, and can choose the wrong order."], "structure": {"cell": {"a": 9.712}, "sites": [["Ba", "8c", 0.25, 0.25, 0.25], ["Mn", "4a", 0, 0, 0], ["Ta", "4b", 0.5, 0.5, 0.5], ["S", "24e", 0.2505, 0, 0]], "relaxed_in": "r²SCAN", "starting_structure": "a calculated one from the Open Quantum Materials Database"}, "values": {"anisotropy_constant_MJ_per_m3": 0.49, "anisotropy_energy_meV_per_magnetic_atom": 0.7, "easy_axis": "c", "direction_is_clear_of_the_k_point_error": true, "orbital_moments_μB": {"spins along c": {"Mn": 0.01, "Ta": -0.016}, "spins along a": {"Mn": 0.01, "Ta": 0.0}}}, "ground_state": {"method": "r²SCAN", "program": "dft", "energy_above_hull_meV_per_atom": 77, "magnetic_order": "antiferromagnetic"}, "notes_on_the_results": {"notes": ["In the calculated order, spins are opposed in 2/3 of the Mn–Mn pairs at 6.87 Å and in none at 9.71 Å. The real crystal's pattern can be another.", "Spin–orbit coupling is added to the collinear state by second variation. In r²SCAN the spin moments within atomic spheres are Mn ±3.82 μB.", "The easy axis is c. Spins at right angles to it, along a, cost 0.70 meV per magnetic atom more, so K = 0.49 MJ/m³, to within about 0.02 from the k-points and how they are summed. The order has less symmetry than the crystal, and this is for the domain whose spins are reversed by the shortest step along [011] and kept by that along [110].", "In meV per magnetic atom, the energy along a less that along c is made of +0.72 from spin–orbit coupling in second variation with smearing, +0.00 from removing the smearing and −0.01 from the dipolar fields between the atoms (without a sample's shape). Half the change in each element's spin–orbit energy is Ba +0.01, Mn +0.01, Ta +0.57, S +0.07. That splits what two elements cause together equally between them, and would add up to the first part if second order were exact.", "Orbital moments are means over a site's atoms, projected on orthogonalised (Löwdin) atomic orbitals, in second variation, and positive where parallel to the atom's spin.", "The dipolar part is summed over the spin density of the run without spin–orbit coupling. It leaves out each atom's field on itself, taking an atom to be all the points that lie nearest to it.", "In its projected form, r²SCAN sees the spin density only along the direction that is being tested, so a tilt of the spins away from that direction has no exchange field.", "The finest k-mesh has 2,916 points. The directions' energies are summed on it by tetrahedra, which have no smearing but converge more slowly with the k-mesh. The density, the spin and orbital moments and the elements' shares have a Gaussian smearing of 0.1 eV. The PAW data and the cutoff, of 528 eV, are the defaults of the DFT code."]}, "run_times": {"this_property": ["r²SCAN single point (20 atoms, 108 k-points, spin-polarised): 18 s on 8 vCPUs (Intel Xeon).", "NumPy and SciPy, dipolar sum over the spin density: 9 s on 8 vCPUs (Intel Xeon).", "r²SCAN single point with force-theorem magnetic anisotropy, continued from the converged state, 2 runs (20 atoms, 108 k-points, spin-polarised): 3.5 min (864-point k-mesh for the non-self-consistent bands) and 11 min (2,916-point k-mesh for the non-self-consistent bands) on 8 vCPUs (Intel Xeon).", "Together these used 2.0 vCPU-hours."]}}